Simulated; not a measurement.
{"formula": "La8CoNi2Ru", "space_group": "P2/m", "property": "orbital make-up of the electronic states", "method": {"name": "r²SCAN, with Löwdin's projections of the states", "program": "our DFT code", "known_error": "In our tests on 61 crystals, our DFT code and VASP agreed within 0.05 eV on a centre and 1 point on a share nine times in ten, but another choice of orbitals often changes a share by 10 to 60% of itself, and typically moves a centre by 0.1 eV, or by 0.3 for an early metal's d and 0.7 for a metal's p."}, "notes": ["Our DFT code projects the states on free atoms' orbitals, made orthogonal by Löwdin's method, and our own script averages over energy, so counts and shares are approximate.", "A shell's centre is the mean energy of the middle 80% of its filled states, over all its element's atoms, and its marks are the means around their 10% and 90% points. Its count includes its share of the bonds, so a formally empty shell has one too.", "Energies are from the Fermi level, and states are counted down to −12 eV, or −17 for La 5d. A shell may have gaps between its marks, so its centre is a mean and needn't be a level. Weight in a distant band can pull a mark far out, and the centre too.", "Densities of states are of both spins, and are converged to about 5%, except beside narrow peaks and in dips. Those at the Fermi level are averaged over about 0.1 eV, so beside a steep edge they take in its tail.", "The rest of the states lies in shells that aren't named, such as most elements' outer s, or in no orbital, as between the atoms. Most metals' empty p shells aren't projected on, so their neighbours' counts and shares take in part of that weight.", "The d shell of La is wide enough to take in part of the neighbours' states, so its weight in the filled states and at the Fermi level can be too high.", "The f shell of La is empty in the free atom, so its count is mixed in from other states, and its weight in the filled states and at the Fermi level depends much on the projection.", "The remaining notes are on the crystal's structure and ground state.", "r²SCAN puts the magnetic metals Cr, Fe and Co too low in energy beside many of their compounds, so one that has been made can seem unstable, most of all where that element is among its competing phases."], "values": {"filled_shells": {"La 5d": {"electrons_per_atom": 2.2, "centre_eV": -1.6, "lower_mark_eV": -2.9, "upper_mark_eV": -0.3}, "La 4f": {"electrons_per_atom": 0.2, "centre_eV": -1.63, "lower_mark_eV": -2.6, "upper_mark_eV": -0.2}, "Co 3d": {"electrons_per_atom": 7.9, "centre_eV": -1.71, "lower_mark_eV": -2.2, "upper_mark_eV": -1.3}, "Ni 3d": {"electrons_per_atom": 8.8, "centre_eV": -2.28, "lower_mark_eV": -2.7, "upper_mark_eV": -1.8}, "Ru 4d": {"electrons_per_atom": 7.4, "centre_eV": -2.16, "lower_mark_eV": -2.8, "upper_mark_eV": -1.5}}, "states_at_the_fermi_level_per_eV_per_atom": 0.78, "mean_states_per_eV_per_atom_in_ranges_from_the_fermi_level": {"−1.5 to 0 eV": 0.83, "−0.3 to 0 eV": 0.84, "0 to 0.3 eV": 0.8, "0 to 1.5 eV": 1.39}, "shares_at_the_fermi_level_percent": {"La 5d": 72, "La 4f": 6, "Ni 3d": 4, "Co 3d": 3, "Ru 4d": 2, "the rest": 14}, "states_at_the_fermi_level_per_eV_per_atom_of_its_element": {"La 5d": 0.83, "La 4f": 0.074, "Co 3d": 0.24, "Ni 3d": 0.17, "Ru 4d": 0.16}}, "structure": {"cell": {"a": 6.439, "b": 8.438, "c": 6.804, "beta": 92.66}, "sites": [["La", "2m", 0.3709, 0, 0.2607], ["La", "2n", 0.3737, 0.5, 0.2603], ["La", "4o", 0.1365, 0.2439, 0.7785], ["Co", "1a", 0, 0, 0], ["Ni", "2l", 0.5, 0.2495, 0.5], ["Ru", "1b", 0, 0.5, 0]], "relaxed_in": "r²SCAN", "starting_structure": "a calculated one from the Alexandria database"}, "ground_state": {"method": "r²SCAN", "program": "our DFT code", "energy_above_hull_meV_per_atom": 69, "magnetic_order": "none"}, "notes_on_the_results": {"notes": ["Within 1.5 eV of the Fermi level the density of states, per eV and atom and averaged over about 0.1 eV, is highest (1.83) at +1.05 eV. Within 1.5 eV of the Fermi level it is lowest (0.44) at −0.60 eV."]}, "run_times": {"this_property": ["Our DFT code, r²SCAN single point with density of states (12 atoms, 180 k-points, 800-point k-mesh for the density of states): 98 s on 16 vCPUs (AMD EPYC)."]}}